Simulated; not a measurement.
{"formula": "Cs2Ca2P6O18·2H2O", "space_group": "P2_1/c", "property": "orbital make-up of the electronic states", "method": {"name": "r²SCAN, with Löwdin's projections of the states", "program": "our DFT code", "known_error": "In our tests on 61 crystals, our DFT code and VASP agreed within 0.05 eV on a centre and 1 point on a share nine times in ten, but another choice of orbitals often changes a share by 10 to 60% of itself, and typically moves a centre by 0.1 eV, or by 0.3 for an early metal's d and 0.7 for a metal's p."}, "notes": ["Our DFT code projects the states on free atoms' orbitals, made orthogonal by Löwdin's method, and our own script averages over energy, so counts and shares are approximate.", "A shell's centre is the mean energy of the middle 80% of its filled states, over all its element's atoms, and its marks are the means around their 10% and 90% points. Its count includes its share of the bonds, so a formally empty shell has one too.", "What a shell has below the lowest energy that is counted, as in the 2s bands of N, O and F, is left out, so its count can be short.", "Energies are from the valence-band top, and states are counted down to −12 eV, or −17 for Cs 5p. A shell may have gaps between its marks, so its centre is a mean and needn't be a level. Weight in a distant band can pull a mark far out, and the centre too.", "The shares of the highest filled and the lowest empty state are means over any states that are degenerate with them. Those within 0.3 eV can differ, since a flatter band nearby can outweigh that state.", "The empty d shell of Ca is projected on for the shares, and not for the counts.", "The empty d shell of Cs isn't projected on, so the other atoms' shares take in part of that weight.", "The d shell of Ca is wide enough to take in part of the neighbours' states, so its weight in the filled states can be too high.", "These states are calculated without spin–orbit coupling, which would split Cs 5p.", "The remaining notes are on the crystal's structure and ground state.", "The gap in r²SCAN is typically 20 to 30% too narrow, by our tests."], "caution": "Some of these results are doubtful; see the notes after them.", "values": {"filled_shells": {"Cs 5p": {"electrons_per_atom": 6.0, "centre_eV": -5.51, "lower_mark_eV": -5.8, "upper_mark_eV": -4.6}, "H 1s": {"electrons_per_atom": 0.3, "centre_eV": -6.36, "lower_mark_eV": -6.8, "upper_mark_eV": -3.5}, "P 3p": {"electrons_per_atom": 1.1, "centre_eV": -5.25, "lower_mark_eV": -9.7, "upper_mark_eV": -1.6}, "O 2p": {"electrons_per_atom": 5.1, "centre_eV": -2.57, "lower_mark_eV": -6.7, "upper_mark_eV": -0.4}}, "shares_within_0.3_eV_of_the_valence_band_top_percent": {"O 2p": 97, "P 3p": 1, "Ca 3d": 1, "the rest": 2}, "shares_within_0.3_eV_of_the_conduction_band_bottom_percent": {"H 1s": 6, "O 2p": 3, "P 3p": 1, "the rest": 90}, "shares_of_the_highest_filled_state_percent": {"O 2p": 97, "the rest": 2}, "shares_of_the_lowest_empty_state_percent": {"H 1s": 6, "O 2p": 2, "the rest": 92}}, "structure": {"cell": {"a": 9.067, "b": 12.355, "c": 9.869, "beta": 116.74}, "sites": [["Cs", "4e", 0.0636, 0.202, 0.045], ["Ca", "4e", 0.4119, 0.604, 0.7252], ["H", "4e", 0.3187, 0.1612, 0.4695], ["H", "4e", 0.4279, 0.2359, 0.0003], ["P", "4e", 0.1007, 0.5212, 0.8417], ["P", "4e", 0.2622, 0.0147, 0.8573], ["P", "4e", 0.3184, 0.6144, 0.1372], ["O", "4e", 0.089, 0.0616, 0.732], ["O", "4e", 0.1138, 0.0987, 0.3449], ["O", "4e", 0.1482, 0.5663, 0.009], ["O", "4e", 0.1853, 0.5864, 0.7703], ["O", "4e", 0.244, 0.5153, 0.4951], ["O", "4e", 0.2858, 0.5955, 0.2832], ["O", "4e", 0.318, 0.7331, 0.1152], ["O", "4e", 0.3873, 0.0971, 0.8673], ["O", "4e", 0.4022, 0.2046, 0.5505], ["O", "4e", 0.46, 0.5486, 0.1478]], "relaxed_in": "r²SCAN", "starting_structure": "a calculated one from the Materials Project"}, "ground_state": {"method": "r²SCAN", "program": "our DFT code", "energy_above_hull_meV_per_atom": 19, "magnetic_order": "none"}, "notes_on_the_results": {"notes": ["The highest energy at which Cs 5p holds most of the states is −5.42 eV, with no empty range between that and the next filled states.", "The rest of the states lies in shells that aren't named, such as most elements' outer s, or in no orbital, as between the atoms. At the conduction-band bottom it is so large that the named shells are a poor description. Most metals' empty p shells aren't projected on, so their neighbours' counts and shares take in part of that weight."]}, "run_times": {"this_property": ["Our DFT code, r²SCAN single point with density of states, 2 runs (68 atoms, 3×3×3 k-mesh, 245-point k-mesh for the density of states): 4.5 to 4.6 min each on 16 vCPUs (AMD EPYC).", "Of these, the runs added for the analysis of the shells (methods run: r²SCAN) used 73 vCPU-minutes.", "Of these, the runs added for the analysis of the band edges (methods run: r²SCAN) used 71 vCPU-minutes.", "A calculation may also rest on runs that weren't added for it."]}}